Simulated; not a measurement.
{"material": "amorphous SiO₂/largely crystalline HfO₂ with an oxide layer of 50% Ba and 50% Po", "family": "dipole layers between amorphous silica and largely crystalline hafnia", "design": {"dopant": "Ba", "codopant": "Po", "share": 50}, "added_cations_1e14_per_cm2": {"Ba": 3.63, "Po": 3.63}, "method": "Learned potentials made this structure. NEP89 quenched the two films, and PET-MAD relaxed them, and then, with every mass set to 25 u, melted the middle of the stack at 5000 K, held it at 3200 K for 4.5 ps, cooled it to 1400 K in 9 ps and then to 100 K, and relaxed it. r²SCAN at 500 eV (PAW, Γ point, dipole correction) then relaxed it for up to 12 steps, towards 0.12 eV/Å. Atoms tagged 0 stayed where the potentials put them, and those tagged 2 moved as one body. The undoped stacks' and crystalline oxides' values were calculated beforehand in the DFT code, with the same PAW files. A threshold shift is the vacuum step of a blank, which is the same stack with a layer of HfO₂, less this stack's.", "check_against_measurements": "This method missed its check: for six elements, differences between mean shifts were 0.32 V off, where 0.25 was allowed and predicting no change gives 0.44. That supports a large change's direction, and not its size. The other quantities are unchecked. No measured shift was compared for Ba. No measured shift was compared for Po.", "limits": "There is no silicon channel, gate metal or fixed charge, and the layer was put at the interface by hand. The potentials have no explicit long-range electrostatics. PET-MAD's energies favour large dipoles more than r²SCAN's do, so it probably exaggerates differences between layers. The slab's free faces can set its gap. The melt's height is fixed by an assumed volume for each oxide, which the added thickness mostly repeats.", "note": "This is one small glass. Its step scatters from glass to glass by 0.6 to 1.2 V, depending on the layer, so only the mean of many is a prediction. A state's shares are as the DFT code divides it among the atoms, and another division would give other shares.", "zero_of_the_shifts": "The blank only adds HfO₂ to HfO₂, which should shift nothing, yet its vacuum step lies 0.26 ± 0.05 V from that of the stack with no layer, for an unknown cause. So the zero of these shifts is unsure by about that much, and those from the blank were mostly more negative than the measured ones.", "threshold_shift_of_all_cells_V": {"mean": -1.152, "standard_error": 0.073, "cells": 127, "mean_from_the_stack_with_no_layer": -0.888}, "r2SCAN": {"vacuum_step_hafnia_less_silica_eV": -0.842, "slab_gap_eV": 2.249, "highest_filled_state_shares": {"O": 0.95, "Si": 0.0, "Hf": 0.05, "Po": 0.0, "Ba": 0.0}, "lowest_empty_state_shares": {"O": 0.47, "Si": 0.03, "Hf": 0.01, "Po": 0.47, "Ba": 0.02}, "threshold_shift_V": -0.803, "largest_force_left_eV_per_angstrom": 0.678, "dopants": {"Ba": {"effective_coordination_number": 4.85, "oxygen_bond_angstrom": 2.679, "share_of_its_oxygens_on_Si": 0.62, "share_of_its_oxygens_on_Hf": 0.25}, "Po": {"effective_coordination_number": 3.79, "oxygen_bond_angstrom": 2.093, "share_of_its_oxygens_on_Si": 0.31, "share_of_its_oxygens_on_Hf": 0.46}}, "Si_O_Si_bridges": 43, "oxygens_on_one_Si": 10, "O_O_bonds": 0}, "structure_from_the_learned_potentials": {"cell_angstrom": [10.5, 10.5, 30.0], "elements": "O O O O O O Si Si Si O O O Si O Si Si Si Si O O O O O Si O O O Si O O Si O O O Si O O O Si O O Si O O O O O Si Si O Si O O O O O Si O O Si O Si O Si Si Si O O Si O O O O Hf Hf O Hf Hf O O Hf O O O Hf O O O O O O O Hf O Hf O O O O O Hf Hf O O O Hf Hf Hf O Hf O Hf O O O Hf O Hf O O O O O Hf O O O O O Hf O O Hf O Hf O O O Hf O O Hf Hf O Po Ba O O O Po O O O O O O Po O Po Ba O Ba O Ba", "tags": "11001100000011010001100001110101101101101100000100001011100001010101011112222112122221212122212121222122211211112112121221211112221211111111221211111111111111111111", "positions_angstrom": [[3.404, 5.03, 10.65], [5.418, 3.908, 12.184], [2.245, 6.961, 6.121], [9.739, 0.756, 5.335], [1.602, 0.923, 11.222], [5.806, 0.155, 10.723], [4.377, 3.445, 6.903], [8.325, 4.834, 6.683], [2.793, 5.748, 7.05], [3.972, 4.904, 6.27], [1.731, 2.239, 8.973], [9.006, 8.667, 5.662], [5.494, 10.435, 12.269], [1.119, 8.401, 15.141], [6.05, 4.673, 8.911], [8.887, 1.609, 12.827], [5.438, 9.182, 6.739], [8.047, 7.608, 6.46], [8.058, 1.578, 7.106], [3.579, 2.504, 10.966], [3.876, 4.165, 18.998], [2.16, 9.079, 7.872], [0.265, 2.458, 6.911], [9.608, 6.411, 8.694], [4.755, 3.789, 8.463], [6.917, 3.934, 10.068], [4.301, 9.379, 12.372], [0.447, 10.308, 11.386], [3.973, 8.956, 6.064], [7.906, 4.837, 12.448], [6.451, 1.424, 6.983], [9.921, 2.696, 13.325], [6.618, 5.264, 15.856], [10.213, 9.863, 7.542], [4.055, 7.783, 12.313], [3.699, 7.592, 10.732], [1.187, 9.284, 5.464], [5.577, 6.092, 9.565], [1.799, 8.875, 13.803], [9.506, 5.06, 7.796], [9.465, 6.138, 10.255], [3.839, 3.887, 11.774], [5.422, 9.258, 8.382], [1.712, 4.614, 7.521], [3.032, 2.526, 6.789], [6.487, 8.022, 6.333], [5.645, 2.652, 6.271], [3.968, 6.298, 9.821], [9.346, 2.083, 6.245], [3.34, 6.514, 8.362], [2.411, 8.58, 6.336], [6.914, 4.845, 7.53], [0.823, 9.272, 12.582], [8.411, 7.38, 8.068], [0.409, 9.481, 9.997], [8.362, 0.777, 14.175], [2.621, 1.534, 10.13], [0.404, 7.352, 8.465], [8.251, 6.157, 5.746], [1.647, 2.975, 7.544], [6.047, 0.08, 6.18], [7.498, 9.899, 14.296], [5.942, 1.275, 8.516], [6.996, 3.748, 11.715], [10.173, 9.781, 5.921], [5.133, 0.112, 9.263], [8.738, 3.546, 5.762], [3.557, 0.413, 9.428], [0.667, 8.96, 8.486], [10.336, 5.644, 14.824], [2.739, 7.621, 13.293], [5.017, 1.122, 13.314], [2.929, 4.154, 13.048], [2.104, 4.429, 23.133], [9.101, 4.423, 23.139], [0.352, 0.288, 22.841], [0.358, 7.013, 24.234], [7.361, 7.986, 20.557], [5.608, 9.405, 21.017], [7.355, 5.538, 22.854], [9.027, 0.131, 19.248], [7.355, 0.289, 22.848], [5.607, 5.869, 24.665], [0.337, 3.009, 22.65], [3.854, 1.76, 24.234], [3.998, 6.641, 18.913], [2.102, 0.62, 24.651], [6.848, 9.734, 12.792], [5.601, 3.057, 24.619], [9.047, 5.632, 17.114], [2.112, 8.313, 24.597], [3.871, 8.262, 22.646], [0.348, 1.761, 24.233], [7.282, 1.317, 19.023], [3.862, 7.015, 24.234], [2.116, 6.869, 20.624], [9.108, 8.31, 24.611], [5.562, 4.15, 21.028], [2.108, 5.873, 24.657], [2.096, 3.059, 24.6], [5.608, 9.674, 23.13], [0.388, 8.067, 20.494], [9.104, 0.615, 24.659], [3.857, 0.289, 22.839], [5.612, 8.311, 24.609], [7.384, 2.744, 20.526], [5.609, 0.228, 19.48], [5.607, 4.424, 23.142], [2.182, 9.381, 20.962], [3.818, 2.783, 20.485], [2.127, 4.154, 20.951], [5.594, 5.411, 19.466], [5.599, 0.614, 24.657], [6.162, 10.072, 15.344], [0.382, 4.245, 19.045], [7.351, 1.761, 24.241], [5.595, 1.655, 20.897], [9.103, 9.674, 23.132], [4.015, 1.391, 18.941], [9.11, 5.867, 24.663], [3.862, 3.01, 22.653], [7.272, 9.312, 18.996], [3.859, 5.537, 22.849], [2.23, 0.156, 19.057], [0.122, 1.548, 18.617], [9.108, 4.154, 20.973], [9.159, 10.395, 17.151], [9.095, 3.058, 24.617], [7.35, 3.008, 22.656], [2.106, 9.678, 23.126], [9.051, 9.394, 20.954], [0.354, 5.535, 22.848], [3.851, 8.022, 20.492], [2.026, 1.638, 20.477], [0.35, 2.837, 20.465], [9.169, 1.632, 20.681], [8.24, 8.552, 14.623], [5.599, 6.871, 20.884], [2.155, 5.467, 19.139], [9.117, 6.877, 20.706], [0.352, 8.26, 22.648], [7.36, 7.014, 24.241], [9.086, 5.406, 19.271], [7.361, 8.259, 22.651], [0.361, 6.847, 16.43], [4.171, 5.407, 14.878], [5.215, 6.877, 12.877], [9.04, 2.884, 16.717], [2.634, 10.262, 14.158], [10.474, 1.286, 16.559], [0.312, 6.731, 18.872], [7.26, 6.614, 18.997], [9.537, 0.501, 11.772], [3.93, 9.403, 18.977], [0.408, 9.528, 19.125], [2.036, 0.498, 17.071], [8.479, 4.434, 15.468], [7.31, 4.154, 19.1], [4.234, 0.512, 15.122], [7.618, 7.248, 11.734], [2.023, 5.784, 16.955], [0.284, 4.761, 12.262], [7.565, 2.242, 12.068], [7.16, 7.82, 16.765]]}, "structure_after_r2SCAN": {"cell_angstrom": [10.5, 10.5, 30.0], "elements": "O O O O O O Si Si Si O O O Si O Si Si Si Si O O O O O Si O O O Si O O Si O O O Si O O O Si O O Si O O O O O Si Si O Si O O O O O Si O O Si O Si O Si Si Si O O Si O O O O Hf Hf O Hf Hf O O Hf O O O Hf O O O O O O O Hf O Hf O O O O O Hf Hf O O O Hf Hf Hf O Hf O Hf O O O Hf O Hf O O O O O Hf O O O O O Hf O O Hf O Hf O O O Hf O O Hf Hf O Po Ba O O O Po O O O O O O Po O Po Ba O Ba O Ba", "tags": "11001100000011010001100001110101101101101100000100001011100001010101011112222112122221212122212121222122211211112112121221211112221211111111221211111111111111111111", "positions_angstrom": [[3.347, 4.934, 10.594], [5.376, 3.913, 12.14], [2.245, 6.961, 6.121], [9.739, 0.756, 5.335], [1.554, 0.951, 11.184], [5.837, 0.166, 10.695], [4.377, 3.445, 6.903], [8.325, 4.834, 6.683], [2.793, 5.748, 7.05], [3.972, 4.904, 6.27], [1.731, 2.239, 8.973], [9.006, 8.667, 5.662], [5.403, 10.49, 12.228], [1.095, 8.525, 15.077], [6.05, 4.673, 8.911], [8.797, 1.531, 12.781], [5.438, 9.182, 6.739], [8.047, 7.608, 6.46], [8.058, 1.578, 7.106], [3.643, 2.412, 10.877], [4.079, 3.914, 18.4], [2.16, 9.079, 7.872], [0.265, 2.458, 6.911], [9.608, 6.411, 8.694], [4.755, 3.789, 8.463], [6.931, 3.921, 10.05], [4.236, 9.397, 12.173], [0.425, 10.312, 11.365], [3.973, 8.956, 6.064], [7.852, 4.786, 12.482], [6.451, 1.424, 6.983], [9.874, 2.582, 13.298], [6.602, 5.003, 15.617], [10.213, 9.863, 7.542], [4.044, 7.815, 12.288], [3.599, 7.481, 10.759], [1.187, 9.284, 5.464], [5.548, 6.057, 9.599], [1.85, 8.958, 13.76], [9.506, 5.06, 7.796], [9.459, 6.124, 10.252], [3.811, 3.786, 11.695], [5.422, 9.258, 8.382], [1.712, 4.614, 7.521], [3.032, 2.526, 6.789], [6.487, 8.022, 6.333], [5.645, 2.652, 6.271], [3.934, 6.235, 9.826], [9.346, 2.083, 6.245], [3.34, 6.514, 8.362], [2.411, 8.58, 6.336], [6.914, 4.845, 7.53], [0.812, 9.294, 12.556], [8.411, 7.38, 8.068], [0.394, 9.478, 9.987], [8.235, 0.752, 14.141], [2.622, 1.476, 10.089], [0.404, 7.352, 8.465], [8.251, 6.157, 5.746], [1.647, 2.975, 7.544], [6.047, 0.08, 6.18], [7.269, 9.936, 14.356], [5.942, 1.275, 8.516], [6.95, 3.728, 11.685], [10.173, 9.781, 5.921], [5.14, 0.105, 9.262], [8.738, 3.546, 5.762], [3.542, 0.352, 9.387], [0.667, 8.96, 8.486], [10.235, 5.662, 14.292], [2.752, 7.658, 13.298], [4.967, 1.192, 13.193], [2.859, 3.961, 12.958], [2.35, 4.141, 22.554], [9.347, 4.135, 22.56], [0.598, -0.001, 22.262], [0.604, 6.724, 23.656], [7.593, 7.72, 20.0], [5.857, 9.114, 20.433], [7.601, 5.25, 22.275], [9.262, -0.142, 18.673], [7.601, 0.001, 22.269], [5.853, 5.58, 24.086], [0.583, 2.721, 22.071], [4.1, 1.471, 23.655], [4.284, 6.406, 18.238], [2.348, 0.331, 24.072], [6.703, 9.729, 12.833], [5.847, 2.769, 24.04], [9.19, 5.436, 16.664], [2.358, 8.024, 24.018], [4.117, 7.973, 22.067], [0.595, 1.472, 23.654], [7.527, 1.067, 18.469], [4.108, 6.726, 23.655], [2.377, 6.606, 20.006], [9.354, 8.022, 24.032], [5.783, 3.858, 20.431], [2.354, 5.584, 24.078], [2.342, 2.771, 24.021], [5.854, 9.386, 22.551], [0.614, 7.816, 19.933], [9.35, 0.326, 24.08], [4.103, 0.001, 22.26], [5.858, 8.023, 24.03], [7.635, 2.467, 19.964], [5.865, -0.019, 18.925], [5.853, 4.135, 22.563], [2.428, 9.114, 20.352], [4.073, 2.524, 19.922], [2.368, 3.885, 20.358], [5.832, 5.12, 18.881], [5.845, 0.326, 24.078], [5.908, 10.144, 15.385], [0.615, 3.994, 18.463], [7.598, 1.472, 23.662], [5.846, 1.37, 20.352], [9.349, 9.385, 22.553], [4.288, 1.16, 18.377], [9.356, 5.579, 24.084], [4.108, 2.722, 22.074], [7.522, 9.058, 18.433], [4.105, 5.248, 22.27], [2.471, -0.109, 18.544], [0.555, 1.275, 18.016], [9.359, 3.857, 20.401], [9.292, 10.335, 16.59], [9.341, 2.769, 24.038], [7.596, 2.719, 22.077], [2.352, 9.39, 22.547], [9.312, 9.114, 20.362], [0.6, 5.247, 22.269], [4.112, 7.745, 19.903], [2.292, 1.358, 19.946], [0.62, 2.583, 19.894], [9.449, 1.357, 20.052], [7.955, 8.547, 14.691], [5.812, 6.574, 20.3], [2.368, 5.206, 18.541], [9.34, 6.604, 20.197], [0.598, 7.972, 22.07], [7.606, 6.726, 23.662], [9.29, 5.157, 18.761], [7.607, 7.97, 22.072], [0.37, 6.709, 15.983], [4.153, 5.253, 14.676], [5.231, 6.952, 12.885], [9.191, 2.729, 16.33], [2.726, 10.318, 13.977], [10.475, 1.275, 16.017], [0.497, 6.489, 18.353], [7.486, 6.363, 18.457], [9.477, 0.444, 11.738], [4.206, 9.139, 18.4], [0.651, 9.256, 18.507], [2.644, 0.229, 16.517], [8.463, 4.326, 15.062], [7.548, 3.888, 18.555], [4.064, 0.8, 15.15], [7.765, 7.297, 11.992], [2.078, 5.616, 16.388], [0.325, 4.637, 12.035], [7.531, 2.229, 12.013], [6.459, 7.585, 16.435]]}, "run_times": ["melt and quench of 2 cells with the learned potential PET-MAD, 64 runs (164 atoms): 2,503 to 6,316 s each on 4 vCPUs (AMD EPYC, Intel Xeon).", "r²SCAN relaxation, 127 runs (164 atoms): 469 to 2,619 s each on 16 vCPUs (AMD EPYC, Intel Xeon).", "HSE06 single point, 4 runs (164 atoms): 750 to 1,124 s each on 16 vCPUs (AMD EPYC, Intel Xeon)."]}